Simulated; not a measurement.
{"formula": "V5Cr", "space_group": "Cmmm", "property": "orbital make-up of the electronic states", "method": {"name": "r²SCAN, with Löwdin's projections of the states", "program": "our DFT code", "known_error": "In our tests on 61 crystals, our DFT code and VASP agreed within 0.05 eV on a centre and 1 point on a share nine times in ten, but another choice of orbitals often changes a share by 10 to 60% of itself, and typically moves a centre by 0.1 eV, or by 0.3 for an early metal's d and 0.7 for a metal's p."}, "notes": ["Our DFT code projects the states on free atoms' orbitals, made orthogonal by Löwdin's method, and our own script averages over energy, so counts and shares are approximate.", "A shell's centre is the mean energy of the middle 80% of its filled states, over all its element's atoms, and its marks are the means around their 10% and 90% points. Its count includes its share of the bonds, so a formally empty shell has one too.", "Energies are from the Fermi level, and states are counted down to −17 eV. A shell may have gaps between its marks, so its centre is a mean and needn't be a level. Weight in a distant band can pull a mark far out, and the centre too.", "Densities of states are of both spins, and are converged to about 5%, except beside narrow peaks and in dips. Those at the Fermi level are averaged over about 0.1 eV, so beside a steep edge they take in its tail.", "The rest of the states lies in shells that aren't named, such as most elements' outer s, or in no orbital, as between the atoms. Most metals' empty p shells aren't projected on, so their neighbours' counts and shares take in part of that weight.", "The remaining notes are on the crystal's structure and ground state.", "r²SCAN puts the magnetic metals Cr, Fe and Co too low in energy beside many of their compounds, so one that has been made can seem unstable, most of all where that element is among its competing phases.", "r²SCAN can give a metal moments that are too large, or that the real one lacks, and can choose the wrong order."], "values": {"filled_shells": {"V 3d": {"electrons_per_atom": 4.0, "centre_eV": -1.46, "lower_mark_eV": -3.0, "upper_mark_eV": -0.3}, "Cr 3d": {"electrons_per_atom": 5.3, "centre_eV": -1.59, "lower_mark_eV": -3.0, "upper_mark_eV": -0.4}}, "states_at_the_fermi_level_per_eV_per_atom": 1.26, "mean_states_per_eV_per_atom_in_ranges_from_the_fermi_level": {"−1.5 to 0 eV": 1.7, "−0.3 to 0 eV": 1.42, "0 to 0.3 eV": 1.1, "0 to 1.5 eV": 0.72}, "shares_at_the_fermi_level_percent": {"V 3d": 76, "Cr 3d": 11, "the rest": 13}, "states_at_the_fermi_level_per_eV_per_atom_of_its_element": {"V 3d": 1.14, "Cr 3d": 0.84}}, "structure": {"cell": {"a": 4.146, "b": 12.751, "c": 2.958}, "sites": [["V", "2a", 0, 0, 0], ["V", "4i", 0, 0.3379, 0], ["V", "4j", 0, 0.1696, 0.5], ["Cr", "2c", 0.5, 0, 0.5]], "relaxed_in": "r²SCAN", "starting_structure": "a calculated one from the Alexandria database"}, "ground_state": {"method": "r²SCAN", "program": "our DFT code", "energy_above_hull_meV_per_atom": 16, "magnetic_order": "ferrimagnetic"}, "notes_on_the_results": {"notes": ["Within 1.5 eV of the Fermi level the density of states, per eV and atom and averaged over about 0.1 eV, is highest (1.86) at −0.50 eV. It stays above half of that from −1.73 to +0.28 eV, which reaches beyond those 1.5 eV. Within 1.5 eV of the Fermi level it is lowest (0.53) at +0.75 eV."]}, "run_times": {"this_property": ["Our DFT code, r²SCAN single point with density of states (6 atoms, 972 k-points, 6,358-point k-mesh for the density of states, spin-polarised): 87 s on 16 vCPUs (AMD EPYC)."]}}